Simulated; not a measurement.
{"formula": "EuRhGe3", "space_group": "I4mm", "property": "magnetic ordering temperature, exchange couplings and magnons", "method": {"name": "r²SCAN+U (U = 5.4 eV on Eu) linear response, with a classical Monte Carlo", "program": "The DFT code and UppASD 6.0.2"}, "notes": ["These values belong to the calculated collinear order, which may well not be the real one, and another order would have others.", "The spins are turned slightly, with all the electrons free to relax, and the energy is mapped on E = −Σ J e·e over pairs of unit vectors, so a positive J favours parallel spins.", "The model leaves out anisotropy, which can hold a collinear order against a small gain.", "The Curie–Weiss temperature is much rougher than an ordering temperature, and can have the wrong sign where couplings compete.", "A coupling's neighbours are the number of such pairs that an atom of its first site has, on average.", "The remaining notes are on the crystal's structure and ground state.", "r²SCAN puts Eu's filled 4f levels too high, which narrows the gap of a compound of divalent Eu or closes it, and its volume can be 5% too small.", "r²SCAN can choose the wrong magnetic order in a metal."], "caution": "Some of these results are doubtful; see the notes after them.", "structure": {"cell": {"a": 4.408, "c": 10.053}, "sites": [["Eu", "2a", 0, 0, 0], ["Rh", "2a", 0, 0, 0.3462], ["Ge", "2a", 0, 0, 0.5842], ["Ge", "4b", 0, 0.5, 0.2424]], "relaxed_in": "r²SCAN", "starting_structure": "a calculated one from the Materials Project"}, "values": {"neel_temperature_K": null, "mean_field_temperature_K": null, "curie_weiss_temperature_K": -24, "model_keeps_the_order": false, "magnon_bandwidth_meV": null, "mean_spins_with_what_they_induce_μB": {"Eu": 6.99}, "chief_couplings": [{"pair": "Eu–Eu", "distance_Å": 4.41, "neighbours": 4, "spins": "half opposed", "J_meV": -0.39}, {"pair": "Eu–Eu", "distance_Å": 5.91, "neighbours": 8, "spins": "half opposed", "J_meV": -0.14}, {"pair": "Eu–Eu", "distance_Å": 6.23, "neighbours": 4, "spins": "opposed", "J_meV": -0.22}, {"pair": "Eu–Eu", "distance_Å": 8.59, "neighbours": 16, "spins": "half opposed", "J_meV": -0.17}, {"pair": "Eu–Eu", "distance_Å": 9.86, "neighbours": 8, "spins": "half opposed", "J_meV": -0.06}, {"pair": "Eu–Eu", "distance_Å": 10.05, "neighbours": 2, "spins": "opposed", "J_meV": 0.12}, {"pair": "Eu–Eu", "distance_Å": 10.62, "neighbours": 8, "spins": "half opposed", "J_meV": -0.04}]}, "measured": ["The measured magnetic order is antiferromagnetic, by susceptibility and heat capacity, on a single crystal, at low temperature (Bednarchuk and Kaczorowski, Acta Physica Polonica A, 2015).", "The measured Néel temperature is 11.3 K, by susceptibility and heat capacity, on a single crystal (Bednarchuk and Kaczorowski, Acta Physica Polonica A, 2015).", "The measured Weiss temperature is −11 K, along c, with the field along [001], from the magnetic susceptibility, on a single crystal (Maurya et al., arXiv:1503.00936, 2015).", "The measured Weiss temperature is −7 K, in the basal plane, with the field along [100], from the magnetic susceptibility, on a single crystal (Maurya et al., arXiv:1503.00936, 2015).", "A real order can be non-collinear, or repeat over a longer distance than any of the few arrangements that are calculated.", "A measured Weiss temperature is the intercept of a fit, and depends on the range that is fitted and on the crystal field as well as on the exchange.", "Measured: Curie-Weiss temperature -11 K (along c, with the field along [001], from the magnetic susceptibility, on a single crystal).", "Measured: Curie-Weiss temperature -7 K (in the basal plane, with the field along [100], from the magnetic susceptibility, on a single crystal)."], "ground_state": {"method": "r²SCAN", "program": "dft", "energy_above_hull_meV_per_atom": 0, "magnetic_order": "antiferromagnetic"}, "notes_on_the_results": {"notes": ["Europium's couplings are weak, so they can be sensitive to the PAW data, to the U, and to the orbitals on which that acts, which here are orthogonalised pseudo-atomic ones.", "In this calculation it is a metal.", "All of one atom's couplings add up to: Eu +0.63 meV. In such a sum each counts as positive where it favours this order. The model fades them out between 12 and 24 Å, and each sum is of the faded ones, though the chief couplings are given whole. Couplings that aren't listed change these sums markedly. In the model, parallel spins lie 3.4 meV per spin above this order, with the structure held.", "Cooled in UppASD, the model ends in a spiral or canted state, 0.55 meV per spin below this order. That gain is 63.9% of the cooled state's energy. In that state the Eu–Eu pairs at 8.59 Å that are parallel in this order have a mean cosine of −0.43, and the Eu–Eu pairs at 8.59 Å that are opposed in this order have a mean cosine of −0.43.", "In a classical Monte Carlo (UppASD) the cooled state orders at 3.7 K, against 6.7 K in mean field. Since that state isn't the collinear order that was calculated, neither of its temperatures is given as a value. Couplings from small turns may not hold so far from the calculated order, so they suggest only that turning some spins would lower it.", "The response is on a k-mesh of 540 points, with a smearing of 0.1 eV.", "A metal's distant couplings converge slowly. In our test on 142 metals of up to 16 atoms, by the force theorem, a k-mesh 1.5 times as fine, with the couplings faded out by 36 Å, changed the mean-field temperature by a median 1%. It changed those stiffnesses and magnon speeds that we would give as values by a median 3%, and one in ten by over 14%, and it reversed the order's stability against small turns in 9 of the metals."]}, "run_times": {"this_property": ["r²SCAN+U single point (10 atoms, 100 k-points, spin-polarised, light settings): 30 s on 4 vCPUs (Intel Xeon).", "r²SCAN+U single point with exchange couplings (10 atoms, 540 k-points, spin-polarised): 8.0 min on 60 vCPUs (Intel Xeon).", "UppASD, classical Heisenberg Monte Carlo temperature scan with the model's ground state (2 spins and 564 couplings per cell, supercells of some thousands of spins): 6.0 min on 2 vCPUs (AMD EPYC).", "Together these used 8.3 vCPU-hours."]}}